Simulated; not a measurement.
{"formula": "Cs2Pb2S3", "space_group": "P2_1/c", "property": "relaxed structure and formation energy", "method": {"name": "r²SCAN+rVV10", "program": "dft"}, "notes": ["A learned potential took the relaxation's first steps, and DFT finished it. No distortion of lower symmetry was looked for, except any that an order of spins or orbitals brings, so the crystal may be unstable against one.", "The values with spin–orbit coupling rest on a further run, with no atom moved. All the others leave it out. In our tests on four compounds of Pb, formation energies lay 0.12 eV per atom below measured enthalpies on average without the coupling, and 0.03 below with it.", "The hull is built from a list of measured and predicted phases of these elements, in the same method. Most of those were relaxed by a learned potential and then loosely by DFT, which in a few left the potential's cell as it was.", "Without spin–orbit coupling, which lowers free atoms of Tl, Pb, Bi and Po, the cohesive energy is too high.", "A label such as S1 counts that element's sites, in the structure's order.", "The formation energy is relative to bcc Cs, fcc Pb and orthorhombic S₈.", "Without spin–orbit coupling, the gap in r²SCAN+rVV10 of a compound of Pb, Bi or Po can be far wider than the real one, as it is in PbTe and Bi₂Te₃.", "With spin–orbit coupling a gap in r²SCAN+rVV10 is usually too narrow, so it needn't be nearer the real one than the gap without."], "values": {"formation_energy_eV_per_atom": -0.96, "energy_above_hull_meV_per_atom": 10, "cohesive_energy_eV_per_atom": 3.39, "band_gap_eV": 1.31, "gap_is_direct": false, "least_direct_gap_eV": 1.89, "density_g_per_cm3": 5.24, "volume_Å3_per_atom": 35.18, "magnetic_order": "none", "formation_energy_with_spin_orbit_eV_per_atom": -0.917, "band_gap_with_spin_orbit_eV": 1.01, "least_direct_gap_with_spin_orbit_eV": 1.59, "dimensions_of_bonding": 3, "is_polar": false, "nearest_neighbours_Å": {"Pb–S": 2.66, "Cs–S": 3.44}, "neighbours": {"Cs": "5 S at 3.44 to 3.53 Å", "Pb": "3 S (2 at 2.66 and 1 at 2.70 Å) [PbS₃ trigonal pyramid]", "S1": "2 Pb at 2.70 Å (180° apart) and 4 Cs (2 at 3.44 and 2 at 3.48 Å)", "S2": "2 Pb at 2.66 Å (90° apart) and 3 Cs (1 at 3.47, 1 at 3.49 and 1 at 3.53 Å)"}, "shortest_distances_of_other_pairs_Å": {"Pb–Pb": 3.77, "Cs–Pb": 3.92}, "lowest_mixture_of_other_formulas": [{"formula": "Cs6Pb2S5", "space_group": "P-1", "share_of_atoms": 0.619, "formation_energy_eV_per_atom": -1.154, "structure_is_by_analogy": true}, {"formula": "PbS", "space_group": "Fm-3m", "share_of_atoms": 0.381, "formation_energy_eV_per_atom": -0.671, "structure_is_from": "the Materials Project"}], "energy_above_that_mixture_meV_per_atom": 10}, "structure": {"cell": {"a": 7.287, "b": 8.378, "c": 8.214, "beta": 100.84}, "sites": [["Cs", "4e", 0.189, 0.1449, 0.387], ["Pb", "4e", 0.3161, 0.661, 0.4783], ["S", "2a", 0, 0, 0], ["S", "4e", 0.4469, 0.032, 0.7694]], "relaxed_in": "r²SCAN+rVV10", "before_relaxation": {"source": "a calculated one from the Open Quantum Materials Database", "space_group": "P2_1/c", "cell": {"a": 7.5, "b": 8.762, "c": 8.35, "beta": 100.73}, "sites": [["Cs", "4e", 0.2029, 0.1476, 0.3816], ["Pb", "4e", 0.3132, 0.6474, 0.4727], ["S", "2a", 0, 0, 0], ["S", "4e", 0.4482, 0.0395, 0.7709]]}}, "notes_on_the_results": {"notes": ["Through its 3 S, Pb shares an edge with 1 Pb, and a corner with 1 Pb (Pb–S–Pb 180°). That count leaves out Cs.", "Another structure of this formula, one from our own calculations in space group C2/c, lies 8 meV per atom below the crystal. That structure has a formation energy of −0.968 eV per atom and 36.7 Å³ per atom, and is listed with 14 atoms in its primitive cell. On its own mesh of k-points, that structure's gap is 2.1 eV in r²SCAN+rVV10.", "No moments survive from a start with parallel spins.", "The band gap is indirect, from Γ to the zone-boundary point k = (0.5, 0, 0). The least direct gap lies at a point near k = (0.06, 0, 0.07). Here k is in the reciprocal axes of the conventional cell."], "on_the_method": {"known_error": "On compounds with a large volume per atom in our tests, it missed measured formation enthalpies by 0.06 eV per atom and volumes by 1.7% on average. Its competing phases and elements may have used any of our builds. Put on one zero, their energies agreed within 0.13 meV per atom in nine of ten, but about one magnetic run in fifty ended in another state."}}, "run_times": {"relaxation_and_ground_state": ["The learned potential PET-MAD, first guess at the structure, which DFT may not use (14 atoms): 9 s on 4 vCPUs (AMD EPYC).", "r²SCAN+rVV10 single point (14 atoms, 24 k-points, spin-polarised): 5 s on 16 vCPUs (AMD EPYC).", "r²SCAN+rVV10 single point (14 atoms, 12 k-points): 11 s on 4 vCPUs (Intel Xeon).", "r²SCAN+rVV10 relaxation, 2 runs (14 atoms): 7 s (24 k-points, 8 steps) and 12 s (90 k-points, 2 steps) on 16 vCPUs.", "r²SCAN+rVV10 single point with band energies, 2 runs (14 atoms, 24 k-points): 5 s (bands at 22 k-points) and 29 s (bands at 71 k-points) on 16 vCPUs.", "r²SCAN+rVV10 single point with band energies (14 atoms, 24 k-points, bands at 10 k-points): 19 s on 4 vCPUs (Intel Xeon).", "r²SCAN+rVV10+SOC single point with band energies, 2 runs (14 atoms, 12 k-points): 7 s (bands at 13 k-points) and 7 s (with a search for the band edges over many further k-points) on 16 vCPUs (AMD EPYC).", "Together these used 22 vCPU-minutes."]}}